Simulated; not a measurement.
{"formula": "Tl3Sc2PuTe6", "space_group": "C2/m", "property": "effective masses", "method": {"name": "r²SCAN+rVV10 without spin–orbit coupling or phonons, as the bare bands' conductivity masses, averaged over each edge's carriers at 300 K", "program": "The DFT code and BoltzTraP2 26.3.1", "known_error": "We have no test on magnets or on bands as narrow as its electrons', whose masses depend strongly on the functional, and whose real carriers often hop as small polarons."}, "notes": ["A carrier's mass is the harmonic mean over directions.", "The distance to the next band is the least at one k-point, among the states within 0.1 eV of the edge.", "The masses are averaged over magnetic domains.", "The moments are held in their order, which a real crystal may have lost at 300 K. Another order, even of nearly the same energy, can halve or double a heavy mass.", "In reality an actinide's 5f bands are much changed by spin–orbit coupling and by correlation, which are left out, so the figures for any edge that is made of them are only a rough guide.", "The remaining notes are on the crystal's structure and ground state.", "A partly filled 5f shell has several states in r²SCAN, and a calculation can end in one that is up to 0.1 eV per atom above the lowest, with another gap and another ranking of the magnetic orders.", "r²SCAN+rVV10 can choose the wrong magnetic order, or give one to a crystal that really has none."], "caution": "Some of these results are doubtful; see the notes after them.", "structure": {"cell": {"a": 7.506, "b": 12.994, "c": 8.391, "beta": 107.35}, "sites": [["Tl", "2a", 0, 0, 0], ["Tl", "4g", 0, 0.34, 0], ["Sc", "4h", 0, 0.1678, 0.5], ["Pu", "2d", 0, 0.5, 0.5], ["Te", "4i", 0.2178, 0, 0.7053], ["Te", "8j", 0.2456, 0.3249, 0.7109]], "relaxed_in": "r²SCAN+rVV10", "starting_structure": "a calculated one from the Alexandria database"}, "values": {"electron_mass_mₑ": 11, "electron_masses_by_direction_mₑ": {"along a": 7.1, "along b": 9.6, "normal to the ab plane": 36}, "electron_density_of_states_mass_mₑ": 14, "effective_density_of_conduction_states_at_300_K_per_cm3": 1.3e+21, "distance_to_the_next_conduction_band_of_its_spin_eV": 0.0, "hole_mass_mₑ": 0.47, "hole_masses_by_direction_mₑ": {"at 7° from the normal to the ab plane": 0.3, "along b": 0.59, "at 7° from a": 0.73}, "hole_density_of_states_mass_mₑ": 0.52, "effective_density_of_valence_states_at_300_K_per_cm3": 9.5e+18, "distance_to_the_next_valence_band_of_its_spin_eV": 0.34}, "ground_state": {"method": "r²SCAN+rVV10", "program": "dft", "energy_above_hull_meV_per_atom": 4, "magnetic_order": "antiferromagnetic", "kind_of_order_is_decided_in_this_method": false}, "notes_on_the_results": {"notes": ["HSE06 puts a band edge in another valley, so the masses may differ from these.", "The gap of these bands, 0.38 eV, is well under HSE06's, 0.93, so a light band's mass is probably too light.", "The magnetic cell is twice as large as the crystal's primitive cell. That folds the bands, so the next band can be the same one, brought from another wavevector.", "The remaining notes are on the crystal's structure and ground state.", "The ground state's moments on plutonium are the spins alone, without the orbital moments that spin–orbit coupling brings. The real moments on plutonium, and their order, may be quite different, or they may vanish.", "The magnetic order is undecided, since the states that were compared may fill their orbitals differently.", "In its magnetic order, a distortion strains the crystal by up to 0.3%, which is averaged out in the structure that is given.", "The ground state's band edges weren't searched for again with spin–orbit coupling, so its gap with that may be too wide.", "In r²SCAN+rVV10, a gap as narrow as this crystal's is often half the real one, or less."]}, "run_times": {"this_property": ["r²SCAN+rVV10 single point with band energies, 7 runs (24 atoms, 60 k-points, spin-polarised): from 6.6 min (bands at 1 k-point) to 23 min (bands at 320 k-points) on 16 vCPUs (Intel Xeon), summing to 87 min.", "BoltzTraP2, band interpolation and Boltzmann transport (24 atoms, 12 bands, 629 irreducible k-points): 35 s on 4 vCPUs (AMD EPYC).", "Together these used 23 vCPU-hours."]}}